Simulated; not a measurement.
{"molecule": "WO2Cl2", "what": "How dichlorodioxotungsten ionises, takes up an electron and breaks into ions, in the gas", "formula": "Cl2O2W", "about": "Each species is calculated as one molecule in vacuum, in its lowest form found. Molecules are chosen to fill series, and some have never been made.", "series": ["The ions of MO2Cl2, in the gas", "The ions of WO2X2, in the gas", "The ions of WOₙCl2, in the gas", "The ions of WO2Clₙ, in the gas", "Ions by the loss of O from MO2Cl2, in the gas", "Ions by the loss of O from WO2X2, in the gas", "Ions by the loss of O from WO2Clₙ, in the gas", "Ions by the loss of Cl from MO2Cl2, in the gas", "Ions by the loss of X from WO2X2, in the gas", "Ions by the loss of Cl from WOₙCl2, in the gas"], "method": {"program": "PySCF 2.15.1, with density fitting. Our own code converges most of its orbitals, by direct minimisation, moves the atoms, and does some of its sums in a faster order.", "structures": "Relaxed in ωB97X-D3(BJ) and def2-TZVP (def2-SVP on C and H past 12 atoms), with core potentials beyond Kr, and with diffuse s and p functions for an anion. Differences of its forces gave the harmonic vibrations. Hirshfeld's charges and spins rest on spherical, spin-restricted Hartree–Fock atoms in their ground configurations, with fractional fillings.", "search": "A neutral's shapes, conformers and spins were searched with the learned potential OrbMol-v2, and then with DFT. Each ion was relaxed in its likely spins, first in def2-SVP, from the neutral's structure, from forms that the potential proposed and, with up to 8 atoms, from stretched and bent ones. It's the lowest form that any start reached, even if its bonds changed. Other isomers weren't searched for, and may lie lower.", "energies": "Differences of single points on those structures, with all electrons and scalar relativity (X2C), in x2c-TZVPPall with diffuse s, p and d functions (on H, x2c-TZVPall with a diffuse s). Each electronic state is the lowest found in ωB97X-D3(BJ), and the other methods start from it. Open shells are unrestricted, and so is a singlet where that was found to lower it. The main method is ωB97M-V, whose VV10 term is added after convergence, and B2GP-PLYP is a double hybrid. Each species has the spin that is lowest in ωB97M-V, unless all three other functionals put another lower. PBE0, and r²SCAN more so, tend to spread a hole or an extra electron too widely, which makes such ions too stable. An anion counts only if it holds its electron, in ωB97M-V and at its own structure, since the energy of one that doesn't depends on the basis.", "CCSD(T)": "On BHandHLYP's determinant of the same state, in x2c-QZVPPall with diffuse s to f functions (on H, x2c-TZVPPall with diffuse s and p). The empty orbitals are cut to the natural ones with fillings over about 10⁻⁴, and MP2 adds the rest. The valence is correlated, with the outer core of groups 1 to 12 and the filled d shell of groups 13 and 14. It isn't extrapolated to a complete basis.", "shared_terms": "Every method's value includes the same spin–orbit shift, from two-component X2C with Boettger's screening, in a split-valence basis, with 30% exact and 70% non-collinear Slater exchange, whose spin part is scaled where a transition metal's spin would otherwise change. In tests that scaling itself lowered a state by up to 0.14 eV (2% of an ionisation energy), and which states had it isn't recorded. The shift can also miss much of a degenerate level's lowering, which matters most in small radicals of heavy metals. Adiabatic values and thresholds are for 0 K, with the same unscaled zero-point energies. Vertical ones have none. An affinity is positive where the anion lies below the neutral.", "neutrals_whose_search_was_refined_in_PBE0-D3(BJ)_in_dft": ["WO2Cl2", "WOCl2", "WO2Cl"]}, "checks_against_measurements": ["On 24 measured vertical ionisation energies of transition metals' compounds (d⁰ and d¹⁰ halides and oxides, metallocenes and two carbonyls), ωB97M-V is off by a mean of 0.22 eV (2.3%), which passes the limit of 5% that was set beforehand, as do its trends. It had no case like this one, so this counts as unchecked.", "On 23 measured adiabatic ionisation energies of transition metals' compounds (small oxides, carbonyls, Cp compounds and three monofluorides), ωB97M-V is off by a mean of 0.22 eV (2.9%), which passes the limit of 5% that was set beforehand, as do its trends. It had no case like this one, so this counts as unchecked.", "On 36 measured adiabatic electron affinities of transition metals' compounds (mostly oxides and carbonyls, with only two halides), ωB97M-V is off by a mean of 0.20 eV (9.8%), which passes the limit of 12% that was set beforehand, as do its trends. It had no case like this one, so this counts as unchecked.", "On 14 measured vertical detachment energies (two thirds of them of metal halides' closed-shell anions), ωB97M-V is off by a mean of 0.13 eV (2.7%), but that is too few to judge. It gave no value for 1 more. Its mean signed error is -2.0%, and its largest is 0.22 eV. Its differences between related molecules are 17% off, and 5 of the 5 that are clearly not zero have the right sign. The other methods' mean errors are PBE0-D3(BJ) 11.1% on 14, r²SCAN-D4 15.0% on 14, B2GP-PLYP-D3(BJ) 5.4% on 14, CCSD(T) 1.2% on 14.", "On 16 measured thresholds of dissociative ionisation (of halomethanes, three hydrides and three carbonyls), ωB97M-V is off by a mean of 0.25 eV (2.1%), which passes the limit of 3% that was set beforehand, as do its trends. It had no case like this one, so this counts as unchecked.", "Vertical affinities and the other thresholds have no check of their own."], "check_of_the_search": "120 of these molecules, of up to 25 atoms, were drawn at random and calculated again from other starts, with twice the search. Of 63 main-group ones, 59 kept their ionisation energies and adiabatic affinity within 0.05 eV (about 0.5% of an ionisation energy), and in 1 a value changed by over 0.2 eV or only one search found the ion. Of 57 with a transition metal, 54 kept their ionisation energies and adiabatic affinity within 0.05 eV (about 0.5% of an ionisation energy), and in none a value changed by over 0.2 eV or only one search found the ion.", "check_in_a_second_code": "Psi4 1.11 repeated ωB97M-V's single points for 56 small molecules drawn at random, from its own first guess and with no search for the electronic state. Of 99 adiabatic ionisation energies and affinities, 88 agree within 0.02 eV (about 0.2% of an ionisation energy, or 1% of an affinity), and 9 differ by over 0.1 eV. In 8 of those Psi4's total energies are the higher, as they would be if it stopped in a higher state. The median difference is 0.3 meV. ", "doubts": ["Some of these results are doubtful; see the notes after them."], "ionisation": {"vertical_ionisation_energy": {"eV": {"ωB97M-V": 11.79, "PBE0-D3(BJ)": 11.57, "r²SCAN-D4": 11.43, "B2GP-PLYP-D3(BJ)": 12.15, "CCSD(T)": 11.9}, "agreement": "They agree on its sign, and span 0.72 eV (6% of ωB97M-V's).", "of_which_eV": {"spin–orbit": -0.01}}, "adiabatic_ionisation_energy": {"eV": {"ωB97M-V": 11.48, "PBE0-D3(BJ)": 11.31, "r²SCAN-D4": 11.22, "B2GP-PLYP-D3(BJ)": 11.71, "CCSD(T)": 11.6}, "agreement": "They agree on its sign, and span 0.49 eV (4% of ωB97M-V's).", "of_which_eV": {"zero-point": -0.03, "spin–orbit": 0.01}}, "the_ion's_relaxation_from_the_neutral's_structure_in_ωB97M-V_eV": -0.29, "the_orbital_that_is_emptied_in_ωB97M-V": {"percent_on": {"O 2p": 96}, "rms_radius_Å": 1.6, "without_that_electron_it_is_a": "doublet"}}, "attachment": {"vertical_electron_affinity": {"eV": {"ωB97M-V": 1.69, "PBE0-D3(BJ)": 1.56, "r²SCAN-D4": 1.37, "B2GP-PLYP-D3(BJ)": 1.31, "CCSD(T)": 1.43}, "agreement": "They agree on its sign, and span 0.38 eV (22% of ωB97M-V's).", "of_which_eV": {"spin–orbit": 0.05}}, "adiabatic_electron_affinity": {"eV": {"ωB97M-V": 2.31, "PBE0-D3(BJ)": 2.14, "r²SCAN-D4": 2.01, "B2GP-PLYP-D3(BJ)": 1.99, "CCSD(T)": 2.15}, "agreement": "They agree on its sign, and span 0.32 eV (14% of ωB97M-V's).", "of_which_eV": {"zero-point": 0.03, "spin–orbit": -0.01}}, "anion's_vertical_detachment_energy": {"eV": {"ωB97M-V": 3.02, "PBE0-D3(BJ)": 2.86, "r²SCAN-D4": 2.68, "B2GP-PLYP-D3(BJ)": 2.6, "CCSD(T)": 2.75}, "agreement": "They agree on its sign, and span 0.42 eV (14% of ωB97M-V's).", "of_which_eV": {"spin–orbit": 0.03}}, "the_ion's_relaxation_from_the_neutral's_structure_in_ωB97M-V_eV": -0.64, "the_extra_electron's_orbital_in_the_relaxed_anion_in_ωB97M-V": {"percent_on": {"W 5d": 60, "Cl 3p": 18, "O 2p": 10, "W 6s": 6, "beyond the free atoms' filled and partly filled shells": 5}, "rms_radius_Å": 1.7, "without_that_electron_it_is_a": "singlet"}}, "breaking": {"a_threshold_is": "The least energy that an electron has to bring, for two parts at rest in their lowest forms. An ion can appear later than that, since no barrier or rate of breaking is calculated, and attachment happens only at the molecule's resonances, which aren't calculated either. A negative threshold means that the step gives out energy. To break a bond into neutrals or an ion pair, an electron usually has to excite the molecule first, which can take several eV more than the energy given. Only the breaks that are listed were calculated, and another, such as one within a ligand or the loss of H2 or HX, may need less.", "breaks": [{"parts": [{"species": "WOCl2", "name": "dichlorooxotungsten", "spins": {"WOCl2": "triplet", "WOCl2⁺": "doublet", "WOCl2⁻": "doublet"}, "in_ωB97M-V_eV": {"adiabatic ionisation energy": 8.79, "adiabatic electron affinity": 2.02}}, {"species": "O", "name": "oxygen atom", "spins": {"O": "triplet", "O⁺": "quartet", "O⁻": "doublet"}, "in_ωB97M-V_eV": {"adiabatic ionisation energy": 13.79, "adiabatic electron affinity": 1.47}}], "thresholds": [{"bond dissociation energy at 0 K": "WO2Cl2 → WOCl2 + O", "eV": {"ωB97M-V": 6.85, "PBE0-D3(BJ)": 6.9, "r²SCAN-D4": 7.33, "B2GP-PLYP-D3(BJ)": 7.32, "CCSD(T)": 7.1}, "agreement": "They agree on its sign, and span 0.48 eV (7% of ωB97M-V's).", "of_which_eV": {"zero-point": -0.11, "spin–orbit": 0.01}}, {"dissociative ionisation": "e⁻ + WO2Cl2 → WOCl2⁺ + O + 2 e⁻", "eV": {"ωB97M-V": 15.64, "PBE0-D3(BJ)": 15.61, "r²SCAN-D4": 15.87, "B2GP-PLYP-D3(BJ)": 15.88, "CCSD(T)": 15.79}, "agreement": "They agree on its sign, and span 0.27 eV (2% of ωB97M-V's).", "of_which_eV": {"zero-point": -0.09, "spin–orbit": 0.03}, "dissociation_energy_of_WO2Cl2⁺_into_these_in_ωB97M-V_eV": 4.16}, {"dissociative ionisation": "e⁻ + WO2Cl2 → WOCl2 + O⁺ + 2 e⁻", "eV": {"ωB97M-V": 20.64, "PBE0-D3(BJ)": 20.73, "r²SCAN-D4": 21.02, "B2GP-PLYP-D3(BJ)": 20.97, "CCSD(T)": 20.6}, "agreement": "They agree on its sign, and span 0.42 eV (2% of ωB97M-V's).", "of_which_eV": {"zero-point": -0.11, "spin–orbit": 0.01}, "dissociation_energy_of_WO2Cl2⁺_into_these_in_ωB97M-V_eV": 9.16}, {"dissociative attachment": "e⁻ + WO2Cl2 → WOCl2⁻ + O", "eV": {"ωB97M-V": 4.83, "PBE0-D3(BJ)": 5.05, "r²SCAN-D4": 5.51, "B2GP-PLYP-D3(BJ)": 5.34, "CCSD(T)": 5.05}, "agreement": "They agree on its sign, and span 0.68 eV (14% of ωB97M-V's).", "of_which_eV": {"zero-point": -0.12, "spin–orbit": 0.02}, "dissociation_energy_of_WO2Cl2⁻_into_these_in_ωB97M-V_eV": 7.14}, {"dissociative attachment": "e⁻ + WO2Cl2 → WOCl2 + O⁻", "eV": {"ωB97M-V": 5.38, "PBE0-D3(BJ)": 5.53, "r²SCAN-D4": 5.84, "B2GP-PLYP-D3(BJ)": 5.95, "CCSD(T)": 5.71}, "agreement": "They agree on its sign, and span 0.57 eV (11% of ωB97M-V's).", "of_which_eV": {"zero-point": -0.11, "spin–orbit": 0.01}, "dissociation_energy_of_WO2Cl2⁻_into_these_in_ωB97M-V_eV": 7.69}, {"ion pair": "e⁻ + WO2Cl2 → WOCl2⁺ + O⁻ + e⁻", "eV": {"ωB97M-V": 14.17, "PBE0-D3(BJ)": 14.24, "r²SCAN-D4": 14.38, "B2GP-PLYP-D3(BJ)": 14.5, "CCSD(T)": 14.4}, "agreement": "They agree on its sign, and span 0.33 eV (2% of ωB97M-V's).", "of_which_eV": {"zero-point": -0.09, "spin–orbit": 0.03}}]}, {"parts": [{"species": "WO2Cl", "name": "chlorodioxotungsten", "spins": {"WO2Cl": "doublet", "WO2Cl⁺": "singlet", "WO2Cl⁻": "singlet"}, "in_ωB97M-V_eV": {"adiabatic ionisation energy": 9.59, "adiabatic electron affinity": 2.63}}, {"species": "Cl", "name": "chlorine atom", "spins": {"Cl": "doublet", "Cl⁺": "triplet", "Cl⁻": "singlet"}, "in_ωB97M-V_eV": {"adiabatic ionisation energy": 12.99, "adiabatic electron affinity": 3.59}}], "thresholds": [{"bond dissociation energy at 0 K": "WO2Cl2 → WO2Cl + Cl", "eV": {"ωB97M-V": 4.54, "PBE0-D3(BJ)": 4.61, "r²SCAN-D4": 4.73, "B2GP-PLYP-D3(BJ)": 4.72, "CCSD(T)": 4.57}, "agreement": "They agree on its sign, and span 0.19 eV (4% of ωB97M-V's).", "of_which_eV": {"zero-point": -0.06, "spin–orbit": -0.03}}, {"dissociative ionisation": "e⁻ + WO2Cl2 → WO2Cl⁺ + Cl + 2 e⁻", "eV": {"ωB97M-V": 14.13, "PBE0-D3(BJ)": 14.09, "r²SCAN-D4": 14.15, "B2GP-PLYP-D3(BJ)": 13.99, "CCSD(T)": 13.99}, "agreement": "They agree on its sign, and span 0.16 eV (1% of ωB97M-V's).", "of_which_eV": {"zero-point": -0.04, "spin–orbit": -0.04}, "dissociation_energy_of_WO2Cl2⁺_into_these_in_ωB97M-V_eV": 2.65}, {"dissociative ionisation": "e⁻ + WO2Cl2 → WO2Cl + Cl⁺ + 2 e⁻", "eV": {"ωB97M-V": 17.53, "PBE0-D3(BJ)": 17.59, "r²SCAN-D4": 17.76, "B2GP-PLYP-D3(BJ)": 17.61, "CCSD(T)": 17.47}, "agreement": "They agree on its sign, and span 0.29 eV (2% of ωB97M-V's).", "of_which_eV": {"zero-point": -0.06, "spin–orbit": 0.0}, "dissociation_energy_of_WO2Cl2⁺_into_these_in_ωB97M-V_eV": 6.05}, {"dissociative attachment": "e⁻ + WO2Cl2 → WO2Cl⁻ + Cl", "eV": {"ωB97M-V": 1.92, "PBE0-D3(BJ)": 2.17, "r²SCAN-D4": 2.38, "B2GP-PLYP-D3(BJ)": 2.21, "CCSD(T)": 1.95}, "agreement": "They agree on its sign, and span 0.46 eV (24% of ωB97M-V's).", "of_which_eV": {"zero-point": -0.08, "spin–orbit": -0.06}, "dissociation_energy_of_WO2Cl2⁻_into_these_in_ωB97M-V_eV": 4.23}, {"dissociative attachment": "e⁻ + WO2Cl2 → WO2Cl + Cl⁻", "eV": {"ωB97M-V": 0.96, "PBE0-D3(BJ)": 1.1, "r²SCAN-D4": 1.16, "B2GP-PLYP-D3(BJ)": 1.21, "CCSD(T)": 1.04}, "agreement": "They agree on its sign, and span 0.25 eV (26% of ωB97M-V's).", "of_which_eV": {"zero-point": -0.06, "spin–orbit": 0.01}, "dissociation_energy_of_WO2Cl2⁻_into_these_in_ωB97M-V_eV": 3.27}, {"ion pair": "e⁻ + WO2Cl2 → WO2Cl⁺ + Cl⁻ + e⁻", "eV": {"ωB97M-V": 10.55, "PBE0-D3(BJ)": 10.57, "r²SCAN-D4": 10.58, "B2GP-PLYP-D3(BJ)": 10.48, "CCSD(T)": 10.47}, "agreement": "They agree on its sign, and span 0.11 eV (1% of ωB97M-V's).", "of_which_eV": {"zero-point": -0.04, "spin–orbit": 0.0}}]}], "notes": ["In ωB97M-V the lowest dissociative ionisation here is e⁻ + WO2Cl2 → WO2Cl⁺ + Cl + 2 e⁻, at 14.13 eV. It's the lowest in the other methods too.", "In ωB97M-V the lowest dissociative attachment here is e⁻ + WO2Cl2 → WO2Cl + Cl⁻, at 0.96 eV. It's the lowest in the other methods too."]}, "structures": [{"species": "WO2Cl2", "spin": "singlet", "in_ωB97X-D3(BJ)": {"parts": [{"part": "W", "count": 1, "Hirshfeld_charge_e": 0.78}, {"part": "O", "count": 2, "distances_Å": {"W–O": 1.688}, "Hirshfeld_charge_e": -0.3}, {"part": "Cl", "count": 2, "distances_Å": {"W–Cl": 2.253}, "Hirshfeld_charge_e": -0.09}], "angles_degrees": {"Cl–W–Cl": [113], "Cl–W–O": [109], "O–W–O": [107]}, "zero_point_energy_eV": 0.255, "harmonic_wavenumbers_cm⁻¹": "117 171 220 237 352 440 444 1043 1093", "atoms_Å": "W 0.000 0.000 0.000; O -0.207 1.271 -1.091; O -0.889 0.388 1.381; Cl 2.180 -0.165 0.543; Cl -0.820 -1.895 -0.901"}}, {"species": "WO2Cl2⁺", "spin": "doublet", "⟨S²⟩_in_ωB97M-V": 0.78, "starts_relaxed": {"by the learned potential": 22, "by DFT": 9}, "in_ωB97X-D3(BJ)": {"parts": [{"part": "W", "count": 1, "Hirshfeld_charge_e": 0.93, "Hirshfeld_spin": -0.1}, {"part": "O", "count": 1, "distances_Å": {"W–O": 1.815}, "Hirshfeld_charge_e": -0.02, "Hirshfeld_spin": 0.84}, {"part": "O", "count": 1, "distances_Å": {"W–O": 1.671}, "Hirshfeld_charge_e": -0.12, "Hirshfeld_spin": 0.27}, {"part": "Cl", "count": 2, "distances_Å": {"W–Cl": 2.184}, "Hirshfeld_charge_e": 0.1, "Hirshfeld_spin": -0.01}], "angles_degrees": {"Cl–W–Cl": [114], "Cl–W–O": [110, 111, 112], "O–W–O": [100]}, "zero_point_energy_eV": 0.223, "harmonic_wavenumbers_cm⁻¹": "125 157 195 234 245 484 502 613 1047", "atoms_Å": "W 0.000 0.000 0.000; O -0.319 1.545 -0.897; O -0.782 0.340 1.437; Cl 2.133 -0.285 0.373; Cl -0.958 -1.703 -0.977"}}, {"species": "WO2Cl2⁻", "spin": "doublet", "⟨S²⟩_in_ωB97M-V": 0.75, "starts_relaxed": {"by the learned potential": 22, "by DFT": 9}, "in_ωB97X-D3(BJ)": {"parts": [{"part": "W", "count": 1, "Hirshfeld_charge_e": 0.51, "Hirshfeld_spin": 0.8}, {"part": "O", "count": 2, "distances_Å": {"W–O": 1.725}, "Hirshfeld_charge_e": -0.43, "Hirshfeld_spin": 0.01}, {"part": "Cl", "count": 2, "distances_Å": {"W–Cl": 2.367}, "Hirshfeld_charge_e": -0.32, "Hirshfeld_spin": 0.09}], "angles_degrees": {"Cl–W–Cl": [90], "Cl–W–O": [112, 113], "O–W–O": [114]}, "zero_point_energy_eV": 0.222, "harmonic_wavenumbers_cm⁻¹": "128 129 168 179 291 341 379 947 1016", "atoms_Å": "W 0.000 0.000 0.000; O -0.077 1.192 -1.244; O -0.925 0.384 1.404; Cl 2.224 -0.621 0.518; Cl -0.429 -2.184 -0.806"}}], "notes_on_the_results": {"doubts": ["CCSD(T) is unsure, since its triples move it by 0.73 eV for e⁻ + WO2Cl2 → WOCl2 + O⁺ + 2 e⁻ (and over 0.6 eV for 1 more threshold).", "The singlet of WOCl2 lies too close to its triplet to be sure of its spin.", "In the reference determinant of B2GP-PLYP-D3(BJ), WO2Cl2⁺ at the neutral's structure is a mixture of spins (⟨S²⟩ is 0.92, against 0.75 for a pure doublet), which makes B2GP-PLYP-D3(BJ) less sure."]}, "run_times": ["ωB97X-D3(BJ) relaxations of a neutral species, with its vibrations, and its single points in four functionals and with spin–orbit coupling, and its ions at that structure, its Hartree–Fock orbitals and its dipole in small fields, in PySCF (5 atoms): 660 s on 8 vCPUs (Intel Xeon).", "CCSD(T) in a quadruple-zeta basis, in PySCF, 18 runs (4 to 5 atoms): 81 to 1,646 s each on 16 vCPUs (AMD EPYC, Intel Xeon).", "search over the ions' shapes, conformers and spins, with the learned potential OrbMol-v2, 3 runs (4 to 5 atoms): 22 to 31 s each on 4 vCPUs (AMD EPYC).", "ωB97X-D3(BJ) relaxations of a cation, with its vibrations, and its single points in four functionals and with spin–orbit coupling, in PySCF (5 atoms): 439 s on 8 vCPUs (AMD EPYC).", "ωB97X-D3(BJ) relaxations of an anion, with its vibrations, and its single points in four functionals and with spin–orbit coupling, in PySCF (5 atoms): 362 s on 8 vCPUs (AMD EPYC).", "ωB97X-D3(BJ) relaxations of a neutral species, with its vibrations, and its single points in four functionals and with spin–orbit coupling, and its ions at that structure, its Hartree–Fock orbitals and its dipole in small fields, in PySCF, 4 runs (1 to 4 atoms): 20 to 910 s each on 4 vCPUs (AMD EPYC).", "ωB97X-D3(BJ) relaxations of a cation, with its vibrations, and its single points in four functionals and with spin–orbit coupling, in PySCF, 4 runs (1 to 4 atoms): 7 to 477 s each on 4 vCPUs (AMD EPYC).", "ωB97X-D3(BJ) relaxations of an anion, with its vibrations, and its single points in four functionals and with spin–orbit coupling, in PySCF, 4 runs (1 to 4 atoms): 10 to 837 s each on 4 vCPUs (AMD EPYC).", "CCSD(T) in a quadruple-zeta basis, in PySCF, 6 runs (1 atoms): 5 to 10 s each on 4 vCPUs (AMD EPYC)."]}